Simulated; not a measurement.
{"pair": "Si–Au", "atomic_numbers": [14, 79], "series": ["Short-range repulsion between Si and another atom", "Short-range repulsion between Au and another atom"], "about": "The energy of two neutral atoms as they're pushed together, over that of the separate atoms in the same method. It sets how an ion scatters and slows in plasma etching, sputtering and implantation. Each value is that of the lowest electronic state found with the nuclei at rest. A real collision can be too fast to stay in that state, and can eject electrons, and in a solid the neighbours change the last few eV.", "method": "All-electron calculations in PySCF, spin-unrestricted, with scalar relativity (spin-free X2C), Gaussian nuclei, density fitting and no spin–orbit coupling. The basis is Dyall's uncontracted all-electron triple-zeta one, to which we added even-tempered diffuse functions, and d and f functions in its gaps. It has no counterpoise correction. Of the functionals, r²SCAN is the main one, and only ωB97M-V has a term for dispersion.", "search": "At each distance r²SCAN searched the spins and the numbers of filled σ, π, δ and φ orbitals, in the like double-zeta basis, with real orbitals and the symmetry C2v. It moved one electron at a time, tried the neighbouring distances' configurations and orbitals, and tried opposite spins on the two atoms. The other methods ranked up to twelve of its configurations within 2 eV of its lowest, in that basis. Its own lowest few and each of theirs were then run in the triple-zeta basis, where each method gives its lowest. They all start from r²SCAN's orbitals, so they can miss a state that it puts higher or lacks, as where Hartree–Fock would part the two spins further, or slide into another of the same symmetry. No solution's stability was tested, so one may be a saddle point, and too high. For each free atom, up to eight within 2 eV were run in every method. A d-block atom was also run from every high-spin filling of its s and d orbitals, and of their hybrids. Under about 100 eV, Hartree–Fock then made a like search of its own for the pair, and gives the lower of its two results. MP2 and CCSD(T) weren't run on that search's states.", "correlated_methods": "CCSD(T) is unrestricted MP2 in the triple-zeta basis, plus the difference between CCSD(T) and MP2 in the double-zeta one, without its highest empty orbitals. For the pair it's the lowest over the configurations that are lowest in r²SCAN, ωB97M-V or MP2. A run with an amplitude over 0.6 has broken down, and isn't counted, for the pair or for an atom. CCSD(T) also needs the same Hartree–Fock determinant in both bases. So under 100 eV it isn't given where a jump in the difference between their MP2 correlation energies suggests otherwise, as at about 0.2% of points. MP2 and CCSD(T) correlate the outer 15 of the 93 electrons, and are given only at distances where a gap still lies between those and the rest. In MP2 tests of four heavy pairs that freeze shallow shells, that raised the repulsion by up to 4% at 20 to 110 eV, and by up to 16% at a few eV.", "formulas": "ZBL, Kr–C and Molière aren't calculations of this pair. They're the general screened Coulomb formulas that simulators of sputtering and implantation use, with the last two on Firsov's screening length, as in SDTrimSP's manual (Mutzke et al., report IPP 2019-02).", "numerical_checks": "A sample of 89 pairs was searched again, about twice as widely. Atoms with open d shells are the hardest to search, and there is one such atom in 39 of those pairs, and two in 14. Of the sample's 1845 distances, the second search was over 0.05 eV lower at 5 (at worst by 0.08 eV, for Mg–La at 2.2 Å, or 4% of its energy of 2.11 eV), and the first at 4 (at worst by 0.12 eV, for Br–Zr at 2 Å, or 7.1% of its energy of -1.67 eV). At 24 test geometries of 12 pairs, a much finer grid, exact integrals on the same density, and dropping fewer nearly dependent functions each moved r²SCAN's repulsion by at most 0.004 eV, and at most 0.7%.", "lab_check": "This sort of pair hasn't been checked against measurements, which we have only for pairs of noble gases. Pairs of noble gases missed our check against 26 curves of 14 pairs, which were fitted to the scattering of fast beams between 1954 and 1974, and mostly come from one review (Leonas, Sov. Phys. Usp. 15, 266 (1973)). At the middles of those curves, from 0.4 to 78 eV, r²SCAN's closest approach is off by a mean 5.4% (the mark was 5%, the signed mean is +3.7% and the worst 13%), CCSD(T)'s by 5.4% and the ZBL formula's by 9.7%. In its changes between pairs, of a mean 0.61 Å, r²SCAN is off by 21% (the mark was a third), with the right sign in 219 of the 222 over 0.1 Å.", "free_atoms_in_r²SCAN": {"Si": {"spin": 2, "highest_filled_level_eV": -4.9}, "Au": {"spin": 1, "highest_filled_level_eV": -6.33}}, "energies_eV": [{"distance_Å": 0.25, "r²SCAN": 10294.7, "LDA": 10277.9, "PBE0": 10291.4, "ωB97M-V": 10294.8, "Hartree–Fock": 10302.4, "ZBL": 11059.0, "Kr–C": 10304.2, "Molière": 10445.3}, {"distance_Å": 0.3, "r²SCAN": 6593.2, "LDA": 6579.4, "PBE0": 6590.9, "ωB97M-V": 6593.6, "Hartree–Fock": 6600.0, "ZBL": 7130.4, "Kr–C": 6638.5, "Molière": 7007.7}, {"distance_Å": 0.35, "r²SCAN": 4438.0, "LDA": 4425.4, "PBE0": 4436.0, "ωB97M-V": 4438.4, "Hartree–Fock": 4444.7, "ZBL": 4801.7, "Kr–C": 4457.2, "Molière": 4916.8}, {"distance_Å": 0.4, "r²SCAN": 3092.0, "LDA": 3081.1, "PBE0": 3090.3, "ωB97M-V": 3092.5, "Hartree–Fock": 3098.0, "ZBL": 3345.2, "Kr–C": 3089.2, "Molière": 3558.6}, {"distance_Å": 0.45, "r²SCAN": 2199.0, "LDA": 2189.9, "PBE0": 2197.8, "ωB97M-V": 2199.6, "Hartree–Fock": 2204.1, "ZBL": 2394.9, "Kr–C": 2196.7, "Molière": 2633.3}, {"distance_Å": 0.5, "r²SCAN": 1591.9, "LDA": 1584.2, "PBE0": 1591.0, "ωB97M-V": 1592.4, "Hartree–Fock": 1596.1, "MP2": 1594.8, "CCSD(T)": 1595.1, "ZBL": 1753.0, "Kr–C": 1595.6, "Molière": 1980.7}, {"distance_Å": 0.6, "r²SCAN": 884.1, "LDA": 878.4, "PBE0": 883.8, "ωB97M-V": 884.6, "Hartree–Fock": 887.7, "MP2": 886.5, "CCSD(T)": 886.7, "ZBL": 989.5, "Kr–C": 886.0, "Molière": 1159.9}, {"distance_Å": 0.7, "r²SCAN": 525.7, "LDA": 521.1, "PBE0": 525.6, "ωB97M-V": 526.1, "Hartree–Fock": 529.1, "MP2": 528.0, "CCSD(T)": 528.2, "ZBL": 588.6, "Kr–C": 518.6, "Molière": 701.1}, {"distance_Å": 0.8, "r²SCAN": 325.4, "LDA": 321.4, "PBE0": 325.4, "ωB97M-V": 325.9, "Hartree–Fock": 329.1, "MP2": 327.7, "CCSD(T)": 327.9, "ZBL": 364.0, "Kr–C": 315.6, "Molière": 433.2}, {"distance_Å": 0.9, "r²SCAN": 202.9, "LDA": 199.9, "PBE0": 203.2, "ωB97M-V": 203.7, "Hartree–Fock": 206.2, "MP2": 204.8, "CCSD(T)": 205.2, "ZBL": 232.0, "Kr–C": 197.7, "Molière": 272.0}, {"distance_Å": 1.0, "r²SCAN": 125.7, "LDA": 123.4, "PBE0": 126.0, "ωB97M-V": 126.4, "Hartree–Fock": 128.4, "MP2": 126.9, "CCSD(T)": 127.3, "ZBL": 151.6, "Kr–C": 126.5, "Molière": 173.0}, {"distance_Å": 1.1, "r²SCAN": 78.06, "LDA": 76.34, "PBE0": 78.5, "ωB97M-V": 78.81, "Hartree–Fock": 80.31, "MP2": 78.81, "CCSD(T)": 79.28, "ZBL": 101.2, "Kr–C": 82.3, "Molière": 111.1}, {"distance_Å": 1.2, "r²SCAN": 48.45, "LDA": 46.7, "PBE0": 48.85, "ωB97M-V": 48.98, "Hartree–Fock": 50.63, "MP2": 48.82, "CCSD(T)": 49.31, "ZBL": 68.87, "Kr–C": 54.22, "Molière": 71.97}, {"distance_Å": 1.3, "r²SCAN": 29.52, "LDA": 28.01, "PBE0": 29.96, "ωB97M-V": 30.08, "Hartree–Fock": 32.08, "MP2": 29.72, "CCSD(T)": 30.26, "ZBL": 47.67, "Kr–C": 36.07, "Molière": 46.94}, {"distance_Å": 1.4, "r²SCAN": 17.41, "LDA": 16.08, "PBE0": 17.88, "ωB97M-V": 17.99, "Hartree–Fock": 20.25, "MP2": 17.53, "CCSD(T)": 18.09, "ZBL": 33.52, "Kr–C": 24.19, "Molière": 30.8}, {"distance_Å": 1.5, "r²SCAN": 9.571, "LDA": 8.36, "PBE0": 10.05, "ωB97M-V": 10.17, "Hartree–Fock": 12.45, "MP2": 9.641, "CCSD(T)": 10.21, "ZBL": 23.92, "Kr–C": 16.32, "Molière": 20.31}, {"distance_Å": 1.6, "r²SCAN": 4.469, "LDA": 3.362, "PBE0": 4.956, "ωB97M-V": 5.077, "Hartree–Fock": 7.363, "MP2": 4.523, "CCSD(T)": 5.075, "ZBL": 17.29, "Kr–C": 11.07, "Molière": 13.46}, {"distance_Å": 1.8, "r²SCAN": -0.914, "LDA": -1.854, "PBE0": -0.436, "ωB97M-V": -0.3, "Hartree–Fock": 1.898, "MP2": -0.847, "CCSD(T)": -0.364, "ZBL": 9.36, "Kr–C": 5.162, "Molière": 5.972}, {"distance_Å": 2.0, "r²SCAN": -2.916, "LDA": -3.731, "PBE0": -2.472, "ωB97M-V": -2.327, "Hartree–Fock": -0.315, "MP2": -2.784, "CCSD(T)": -2.429, "ZBL": 5.27, "Kr–C": 2.439, "Molière": 2.684}], "closest_approach": {"about": "The turning point of a head-on collision with that energy in the centre-of-mass frame, by interpolating each method's energies.", "values": [{"energy_eV": 1, "distance_Å": {"r²SCAN": 1.705, "LDA": 1.668, "PBE0": 1.725, "ωB97M-V": 1.731, "Hartree–Fock": 1.853, "MP2": 1.707, "CCSD(T)": 1.729, "ZBL": 2.641, "Kr–C": 2.241, "Molière": 2.25}, "formulas'_errors_in_%_of_r²SCAN's_distance": {"ZBL": 54.9, "Kr–C": 31.5, "Molière": 32.0}, "of_the_methods_but_Hartree–Fock": {"spread_in_%_of_r²SCAN's_distance": 3.7, "against_ZBL": "all stop the atoms closer together"}}, {"energy_eV": 3, "distance_Å": {"r²SCAN": 1.639, "LDA": 1.609, "PBE0": 1.653, "ωB97M-V": 1.657, "Hartree–Fock": 1.746, "MP2": 1.64, "CCSD(T)": 1.656, "ZBL": 2.208, "Kr–C": 1.944, "Molière": 1.972}, "formulas'_errors_in_%_of_r²SCAN's_distance": {"ZBL": 34.7, "Kr–C": 18.6, "Molière": 20.3}, "of_the_methods_but_Hartree–Fock": {"spread_in_%_of_r²SCAN's_distance": 2.9, "against_ZBL": "all stop the atoms closer together"}}, {"energy_eV": 10, "distance_Å": {"r²SCAN": 1.493, "LDA": 1.475, "PBE0": 1.501, "ωB97M-V": 1.503, "Hartree–Fock": 1.543, "MP2": 1.494, "CCSD(T)": 1.503, "ZBL": 1.778, "Kr–C": 1.626, "Molière": 1.673}, "formulas'_errors_in_%_of_r²SCAN's_distance": {"ZBL": 19.1, "Kr–C": 8.9, "Molière": 12.0}, "of_the_methods_but_Hartree–Fock": {"spread_in_%_of_r²SCAN's_distance": 1.9, "against_ZBL": "all stop the atoms closer together"}}, {"energy_eV": 30, "distance_Å": {"r²SCAN": 1.297, "LDA": 1.287, "PBE0": 1.3, "ωB97M-V": 1.301, "Hartree–Fock": 1.315, "MP2": 1.298, "CCSD(T)": 1.302, "ZBL": 1.432, "Kr–C": 1.346, "Molière": 1.406}, "formulas'_errors_in_%_of_r²SCAN's_distance": {"ZBL": 10.5, "Kr–C": 3.8, "Molière": 8.4}, "of_the_methods_but_Hartree–Fock": {"spread_in_%_of_r²SCAN's_distance": 1.1, "against_ZBL": "all stop the atoms closer together"}}, {"energy_eV": 100, "distance_Å": {"r²SCAN": 1.048, "LDA": 1.044, "PBE0": 1.049, "ωB97M-V": 1.05, "Hartree–Fock": 1.053, "MP2": 1.05, "CCSD(T)": 1.051, "ZBL": 1.103, "Kr–C": 1.054, "Molière": 1.124}, "formulas'_errors_in_%_of_r²SCAN's_distance": {"ZBL": 5.3, "Kr–C": 0.6, "Molière": 7.3}, "of_the_methods_but_Hartree–Fock": {"spread_in_%_of_r²SCAN's_distance": 0.7, "against_ZBL": "all stop the atoms closer together"}}, {"energy_eV": 300, "distance_Å": {"r²SCAN": 0.817, "LDA": 0.814, "PBE0": 0.817, "ωB97M-V": 0.818, "Hartree–Fock": 0.82, "MP2": 0.819, "CCSD(T)": 0.819, "ZBL": 0.842, "Kr–C": 0.811, "Molière": 0.879}, "formulas'_errors_in_%_of_r²SCAN's_distance": {"ZBL": 3.1, "Kr–C": -0.8, "Molière": 7.5}, "of_the_methods_but_Hartree–Fock": {"spread_in_%_of_r²SCAN's_distance": 0.5, "against_ZBL": "all stop the atoms closer together"}}, {"energy_eV": 1000, "distance_Å": {"r²SCAN": 0.578, "LDA": 0.577, "PBE0": 0.578, "ωB97M-V": 0.578, "Hartree–Fock": 0.579, "MP2": 0.578, "CCSD(T)": 0.578, "ZBL": 0.598, "Kr–C": 0.579, "Molière": 0.629}, "formulas'_errors_in_%_of_r²SCAN's_distance": {"ZBL": 3.5, "Kr–C": 0.1, "Molière": 8.8}, "of_the_methods_but_Hartree–Fock": {"spread_in_%_of_r²SCAN's_distance": 0.3, "against_ZBL": "all stop the atoms closer together"}}, {"energy_eV": 3000, "distance_Å": {"r²SCAN": 0.4043, "LDA": 0.4038, "PBE0": 0.4042, "ωB97M-V": 0.4044, "Hartree–Fock": 0.4046, "ZBL": 0.4159, "Kr–C": 0.4042, "Molière": 0.428}, "formulas'_errors_in_%_of_r²SCAN's_distance": {"ZBL": 2.9, "Kr–C": 0.0, "Molière": 5.8}, "of_the_methods_but_Hartree–Fock": {"spread_in_%_of_r²SCAN's_distance": 0.1, "against_ZBL": "all stop the atoms closer together"}}]}, "momentum_transfer_cross_section": {"about": "The classical scattering integral of 1 − cos θ over the impact area, at that energy in the centre-of-mass frame, by our own quadrature. A calculated curve counts only where it's positive, so the pair's attraction is left out. The nuclear stopping is the energy that the moving atom loses to one at rest, integrated over the impact area, and so is that area times half its loss in a head-on collision. It's for the elements' mean masses, and leaves out electronic stopping.", "values": [{"energy_eV": 100, "area_Å²": {"r²SCAN": 3.99, "LDA": 3.95, "PBE0": 4.0, "ωB97M-V": 4.0, "Hartree–Fock": 4.02, "MP2": 4.0, "CCSD(T)": 4.01, "ZBL": 4.48, "Kr–C": 4.06, "Molière": 4.55}, "formulas'_errors_in_%_of_r²SCAN's_area": {"ZBL": 12.2, "Kr–C": 1.8, "Molière": 14.1}, "nuclear_stopping": {"Si on Au": {"energy_in_the_laboratory_eV": 114, "eV_Å²": {"r²SCAN": 99.6, "ZBL": 112.0}}, "Au on Si": {"energy_in_the_laboratory_eV": 801, "eV_Å²": {"r²SCAN": 698.0, "ZBL": 784.0}}}}, {"energy_eV": 300, "area_Å²": {"r²SCAN": 2.52, "LDA": 2.51, "PBE0": 2.52, "ωB97M-V": 2.52, "Hartree–Fock": 2.53, "MP2": 2.53, "CCSD(T)": 2.53, "ZBL": 2.68, "Kr–C": 2.48, "Molière": 2.88}, "formulas'_errors_in_%_of_r²SCAN's_area": {"ZBL": 6.4, "Kr–C": -1.7, "Molière": 14.2}, "nuclear_stopping": {"Si on Au": {"energy_in_the_laboratory_eV": 343, "eV_Å²": {"r²SCAN": 189.0, "ZBL": 201.0}}, "Au on Si": {"energy_in_the_laboratory_eV": 2404, "eV_Å²": {"r²SCAN": 1320.0, "ZBL": 1410.0}}}}, {"energy_eV": 1000, "area_Å²": {"r²SCAN": 1.33, "LDA": 1.32, "PBE0": 1.33, "ωB97M-V": 1.33, "Hartree–Fock": 1.33, "MP2": 1.33, "CCSD(T)": 1.33, "ZBL": 1.41, "Kr–C": 1.31, "Molière": 1.56}, "formulas'_errors_in_%_of_r²SCAN's_area": {"ZBL": 6.0, "Kr–C": -1.0, "Molière": 17.5}, "nuclear_stopping": {"Si on Au": {"energy_in_the_laboratory_eV": 1143, "eV_Å²": {"r²SCAN": 331.0, "ZBL": 351.0}}, "Au on Si": {"energy_in_the_laboratory_eV": 8013, "eV_Å²": {"r²SCAN": 2320.0, "ZBL": 2460.0}}}}, {"energy_eV": 3000, "area_Å²": {"r²SCAN": 0.671, "LDA": 0.669, "PBE0": 0.671, "ωB97M-V": 0.671, "Hartree–Fock": 0.672, "ZBL": 0.712, "Kr–C": 0.67, "Molière": 0.776}, "formulas'_errors_in_%_of_r²SCAN's_area": {"ZBL": 6.1, "Kr–C": -0.1, "Molière": 15.6}, "nuclear_stopping": {"Si on Au": {"energy_in_the_laboratory_eV": 3428, "eV_Å²": {"r²SCAN": 503.0, "ZBL": 533.0}}, "Au on Si": {"energy_in_the_laboratory_eV": 24040, "eV_Å²": {"r²SCAN": 3530.0, "ZBL": 3740.0}}}}]}, "electronic_states": {"about": "In r²SCAN. The screening is the energy as a share of the bare nuclei's repulsion. The spin is the excess of electrons with one spin over those with the other, or 2S. Where S² is well over S(S + 1), the determinant mixes several spin states, and its spin needn't be the true ground state's. Other methods' spins are given where their lowest configuration's differs. A dipole is positive if the second atom's end is. The next configuration's energy is over the lowest's, and is given only where one that was run lies within 1 eV. It has to differ in its numbers of σ, π, δ or φ electrons, or of doubly filled orbitals.", "values": [{"distance_Å": 0.25, "screening": 0.162, "electrons": "34 σ, 39 π, 16 δ, 4 φ", "spin": 1, "S²": 0.76, "highest_filled_level_eV": -4.12, "dipole_D": -3.89, "next_configuration_eV": 0.64, "starts_tried": 11}, {"distance_Å": 0.3, "screening": 0.124, "electrons": "33 σ, 40 π, 16 δ, 4 φ", "spin": 1, "S²": 0.75, "highest_filled_level_eV": -5.13, "dipole_D": -4.48, "starts_tried": 8}, {"distance_Å": 0.35, "screening": 0.0975, "electrons": "34 σ, 39 π, 16 δ, 4 φ", "spin": 1, "S²": 0.76, "highest_filled_level_eV": -5.36, "dipole_D": -3.58, "next_configuration_eV": 0.21, "starts_tried": 6}, {"distance_Å": 0.4, "screening": 0.0777, "electrons": "34 σ, 39 π, 16 δ, 4 φ", "spin": 1, "S²": 0.76, "highest_filled_level_eV": -5.53, "dipole_D": -2.27, "starts_tried": 6}, {"distance_Å": 0.45, "screening": 0.0621, "electrons": "34 σ, 39 π, 16 δ, 4 φ", "spin": 1, "S²": 0.76, "highest_filled_level_eV": -5.91, "dipole_D": -1.44, "starts_tried": 6}, {"distance_Å": 0.5, "screening": 0.05, "electrons": "34 σ, 39 π, 16 δ, 4 φ", "spin": 1, "S²": 0.76, "highest_filled_level_eV": -6.49, "dipole_D": -0.66, "next_configuration_eV": 0.57, "starts_tried": 6}, {"distance_Å": 0.6, "screening": 0.0333, "electrons": "33 σ, 40 π, 16 δ, 4 φ", "spin": 1, "S²": 0.76, "highest_filled_level_eV": -7.0, "dipole_D": 1.44, "starts_tried": 6}, {"distance_Å": 0.7, "screening": 0.0231, "electrons": "33 σ, 40 π, 16 δ, 4 φ", "spin": 1, "S²": 0.76, "highest_filled_level_eV": -6.48, "dipole_D": 2.55, "next_configuration_eV": 0.59, "starts_tried": 7}, {"distance_Å": 0.8, "screening": 0.0163, "electrons": "34 σ, 39 π, 16 δ, 4 φ", "spin": 1, "S²": 0.76, "highest_filled_level_eV": -5.84, "dipole_D": 2.91, "next_configuration_eV": 0.51, "starts_tried": 12}, {"distance_Å": 0.9, "screening": 0.0115, "electrons": "35 σ, 38 π, 16 δ, 4 φ", "spin": 3, "S²": 3.76, "highest_filled_level_eV": -5.68, "dipole_D": 0.6, "starts_tried": 14}, {"distance_Å": 1.0, "screening": 0.00789, "electrons": "35 σ, 38 π, 16 δ, 4 φ", "spin": 3, "S²": 3.76, "highest_filled_level_eV": -5.64, "dipole_D": 0.24, "starts_tried": 12}, {"distance_Å": 1.1, "screening": 0.00539, "electrons": "35 σ, 38 π, 16 δ, 4 φ", "spin": 3, "S²": 3.76, "highest_filled_level_eV": -5.22, "dipole_D": 0.04, "next_configuration_eV": 0.51, "starts_tried": 11}, {"distance_Å": 1.2, "screening": 0.00365, "electrons": "36 σ, 37 π, 16 δ, 4 φ", "spin": 1, "S²": 0.76, "highest_filled_level_eV": -4.74, "dipole_D": -0.71, "spin_in_other_methods": {"Hartree–Fock": 3}, "next_configuration_eV": 0.15, "starts_tried": 10}, {"distance_Å": 1.3, "screening": 0.00241, "electrons": "36 σ, 37 π, 16 δ, 4 φ", "spin": 1, "S²": 0.76, "highest_filled_level_eV": -4.51, "dipole_D": -0.22, "spin_in_other_methods": {"Hartree–Fock": 3}, "next_configuration_eV": 0.59, "starts_tried": 10}, {"distance_Å": 1.4, "screening": 0.00153, "electrons": "36 σ, 37 π, 16 δ, 4 φ", "spin": 1, "S²": 0.76, "highest_filled_level_eV": -4.39, "dipole_D": 0.09, "next_configuration_eV": 0.89, "starts_tried": 10}, {"distance_Å": 1.5, "screening": 0.000901, "electrons": "36 σ, 37 π, 16 δ, 4 φ", "spin": 1, "S²": 0.76, "highest_filled_level_eV": -4.33, "dipole_D": 0.33, "starts_tried": 10}, {"distance_Å": 1.6, "screening": 0.000449, "electrons": "36 σ, 37 π, 16 δ, 4 φ", "spin": 1, "S²": 0.76, "highest_filled_level_eV": -4.31, "dipole_D": 0.49, "starts_tried": 10}, {"distance_Å": 1.8, "screening": -0.000103, "electrons": "36 σ, 37 π, 16 δ, 4 φ", "spin": 1, "S²": 0.76, "highest_filled_level_eV": -4.34, "dipole_D": 0.63, "starts_tried": 10}, {"distance_Å": 2.0, "screening": -0.000366, "electrons": "36 σ, 37 π, 16 δ, 4 φ", "spin": 1, "S²": 0.76, "highest_filled_level_eV": -4.44, "dipole_D": 0.55, "starts_tried": 11}]}, "convergence_with_the_basis": [{"distance_Å": 0.4, "r²SCAN_eV": {"double_zeta": 3121.3, "triple_zeta": 3092.0, "quadruple_zeta": 3088.2}, "triple_over_quadruple_in_%": 0.1}, {"distance_Å": 0.8, "r²SCAN_eV": {"double_zeta": 329.9, "triple_zeta": 325.4, "quadruple_zeta": 324.6}, "triple_over_quadruple_in_%": 0.3}, {"distance_Å": 1.3, "r²SCAN_eV": {"double_zeta": 30.31, "triple_zeta": 29.52, "quadruple_zeta": 29.43}, "triple_over_quadruple_in_%": 0.3}, {"distance_Å": 1.6, "r²SCAN_eV": {"double_zeta": 4.9, "triple_zeta": 4.469, "quadruple_zeta": 4.425}, "triple_over_quadruple_in_%": 1.0}], "against_VASP": {"about": "How close VASP's PAW files can come. These are other runs than those above: r²SCAN without spin and with Fermi smearing of 0.3 eV, for the pair and its atoms, so that both codes treat spin and occupations alike. The values are free energies. VASP had its PBE-made files, a cubic box of 11 Å and the stated cutoff. Its error is against PySCF with all electrons, and includes those of its frozen cores, its overlapping spheres, its cutoff and its box, and that of PySCF's basis. The box's reached 3.5% in tests with Cs, at 3 eV. VASP's error is given as a percentage only where the all-electron repulsion is over 3 eV. A null is a run that didn't converge or finish, as VASP's may not where its spheres overlap far.", "values": [{"distance_Å": 0.9, "all_electrons_eV": 203.4, "VASP_eV": {"Si and Au at 400 eV": 96.44, "Si_sv_GW and Au_sv_GW at 900 eV": 226.2}, "error_in_%": {"Si and Au at 400 eV": -52.6, "Si_sv_GW and Au_sv_GW at 900 eV": 11.2}}, {"distance_Å": 1.0, "all_electrons_eV": 126.1, "VASP_eV": {"Si and Au at 400 eV": 68.97, "Si_sv_GW and Au_sv_GW at 900 eV": 142.1}, "error_in_%": {"Si and Au at 400 eV": -45.3, "Si_sv_GW and Au_sv_GW at 900 eV": 12.7}}, {"distance_Å": 1.1, "all_electrons_eV": 78.09, "VASP_eV": {"Si and Au at 400 eV": 49.48, "Si_sv_GW and Au_sv_GW at 900 eV": 86.89}, "error_in_%": {"Si and Au at 400 eV": -36.6, "Si_sv_GW and Au_sv_GW at 900 eV": 11.3}}, {"distance_Å": 1.2, "all_electrons_eV": 48.1, "VASP_eV": {"Si and Au at 400 eV": 34.96, "Si_sv_GW and Au_sv_GW at 900 eV": 52.05}, "error_in_%": {"Si and Au at 400 eV": -27.3, "Si_sv_GW and Au_sv_GW at 900 eV": 8.2}}, {"distance_Å": 1.3, "all_electrons_eV": 29.18, "VASP_eV": {"Si and Au at 400 eV": 23.75, "Si_sv_GW and Au_sv_GW at 900 eV": 30.66}, "error_in_%": {"Si and Au at 400 eV": -18.6, "Si_sv_GW and Au_sv_GW at 900 eV": 5.1}}, {"distance_Å": 1.4, "all_electrons_eV": 17.07, "VASP_eV": {"Si and Au at 400 eV": 15.08, "Si_sv_GW and Au_sv_GW at 900 eV": 17.63}, "error_in_%": {"Si and Au at 400 eV": -11.6, "Si_sv_GW and Au_sv_GW at 900 eV": 3.3}}, {"distance_Å": 1.5, "all_electrons_eV": 9.224, "VASP_eV": {"Si and Au at 400 eV": 8.601, "Si_sv_GW and Au_sv_GW at 900 eV": 9.484}, "error_in_%": {"Si and Au at 400 eV": -6.8, "Si_sv_GW and Au_sv_GW at 900 eV": 2.8}}, {"distance_Å": 1.6, "all_electrons_eV": 4.124, "VASP_eV": {"Si and Au at 400 eV": 3.98, "Si_sv_GW and Au_sv_GW at 900 eV": 4.247}, "error_in_%": {"Si and Au at 400 eV": -3.5, "Si_sv_GW and Au_sv_GW at 900 eV": 3.0}}, {"distance_Å": 1.8, "all_electrons_eV": -1.242, "VASP_eV": {"Si and Au at 400 eV": -1.212, "Si_sv_GW and Au_sv_GW at 900 eV": -1.207}}, {"distance_Å": 2.0, "all_electrons_eV": -3.214, "VASP_eV": {"Si and Au at 400 eV": -3.196, "Si_sv_GW and Au_sv_GW at 900 eV": -3.189}}, {"distance_Å": 2.2, "all_electrons_eV": -3.663, "VASP_eV": {"Si and Au at 400 eV": -3.656, "Si_sv_GW and Au_sv_GW at 900 eV": -3.639}}]}, "run_times": ["a free atom's levels in PySCF, in r²SCAN and then Hartree–Fock, to choose its frozen core, 2 runs (1 atoms): 2 to 28 s each on 16 vCPUs (AMD EPYC).", "all-electron runs of a free atom in PySCF: a search of its configurations in r²SCAN, and then LDA, PBE0, ωB97M-V, Hartree–Fock, MP2 and CCSD(T), 2 runs (1 atoms): 9 to 216 s each on 16 vCPUs (AMD EPYC).", "all-electron runs of the pair at each distance in PySCF: a search of its configurations in r²SCAN, and then LDA, PBE0, ωB97M-V, Hartree–Fock, MP2 and CCSD(T) (2 atoms): 1,622 s on 32 vCPUs (AMD EPYC).", "a search of the pair's configurations, in all-electron Hartree–Fock in PySCF (2 atoms): 1,011 s on 16 vCPUs (AMD EPYC).", "all-electron runs of a free atom in PySCF, from each high-spin filling of its s and d orbitals: r²SCAN, LDA, PBE0, ωB97M-V, Hartree–Fock, MP2 and CCSD(T) (1 atoms): 109 s on 16 vCPUs (AMD EPYC).", "a wider search of the pair's configurations, in all-electron r²SCAN in PySCF (2 atoms): 345 s on 32 vCPUs (AMD EPYC).", "all-electron r²SCAN single points without spin in PySCF, of the pair and its atoms (2 atoms): 135 s on 16 vCPUs (AMD EPYC)."]}